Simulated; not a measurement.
{"formula": "Tl2CeBr2Cl4", "space_group": "C2/m", "property": "refractive index and optical absorption", "method": {"name": "r²SCAN+rVV10 by independent particles, moved to HSE06's gap, without excitons, local fields, phonons or spin–orbit coupling", "program": "dft", "known_error": "In our tests on 54 crystals with direct gaps over 1.2 eV, it missed the refractive index measured below the gap by 3% on average, while Abbe numbers were about a quarter too high, and absorption near the edge was often only half the measured."}, "notes": ["If p, d or f levels of Tl form a band edge, spin–orbit coupling mixes them, which can brighten a weak or forbidden transition, though not one that parity forbids. r²SCAN+rVV10 misplaces the f levels of Ce, so the transitions from or to them are unreliable.", "The onsets share the error of HSE06's gap. In our three tests on gaps that end in an empty f level, HSE06 without spin–orbit coupling lay 0 to 1.1 eV above the measured optical gap.", "In our tests on five halides of Tl or Pb, HSE06's gap with the coupling was 0.4 to 1.0 eV narrower than the measured one.", "Coordinates of k are in the reciprocal axes of the conventional cell.", "The remaining notes are on the crystal's structure and ground state.", "Without spin–orbit coupling, the gap in r²SCAN+rVV10 of a halide of Tl or Pb is typically about 10% too narrow."], "caution": "Some of these results are doubtful; see the notes after them.", "structure": {"cell": {"a": 13.05, "b": 7.14, "c": 7.408, "beta": 126.08}, "sites": [["Tl", "4i", 0.2393, 0, 0.7687], ["Ce", "2a", 0, 0, 0], ["Br", "4i", 0.2582, 0, 0.3397], ["Cl", "8j", 0.0411, 0.2532, 0.7941]], "relaxed_in": "r²SCAN+rVV10", "starting_structure": "a calculated one from the Alexandria database"}, "values": {"refractive_index_at_long_wavelengths": 2.03, "electronic_permittivity": 4.11, "refractive_index_at_589_nm": 2.14, "refractive_index_at_589_nm_by_polarisation": {"along b": 2.1, "at 5° from c": 2.13, "nearly perpendicular to the bc plane": 2.18}, "birefringence_at_long_wavelengths": 0.047, "birefringence_at_589_nm": 0.08, "abbe_number": null, "onset_of_direct_absorption_at_1_per_μm_eV": 2.8, "onset_above_band_gap_eV": 0.25, "onset_of_direct_absorption_at_10_per_μm_eV": 3.08, "direct_absorption_at_589_nm_per_μm": 0, "efficiency_of_an_ideal_solar_cell_0.5_μm_thick_by_direct_absorption_percent": 7.4}, "ground_state": {"method": "r²SCAN+rVV10", "program": "dft", "energy_above_hull_meV_per_atom": 44, "magnetic_order": "none"}, "notes_on_the_results": {"notes": ["Every transition is moved up by 1.13 eV, which makes the least direct gap 2.57 eV, as in HSE06. The band gap in HSE06 is 2.55 eV, and without phonons nothing is absorbed between the two.", "The transition across r²SCAN+rVV10's least direct gap, at the zone-boundary point k = (0.5, 0.5, −0.5), is forbidden or nearly so: its Kane energy 2|p|²/m is under 0.01 eV. No transition at that point up to 3.0 eV higher has a mean Kane energy of 1 eV.", "The polarisations' onsets lie close together: their spread, from where one reaches 1 per μm to where all do, is 0.04 eV.", "Up to 10 eV, the mean ε₂, smoothed by 0.1 eV, has peaks of 1.9 at 3.6 eV, 1.7 at 4.2 eV, 7.5 at 7.5 eV and 3.3 at 9.6 eV.", "The mean index rises by 0.1295 from 656 to 486 nm, for an Abbe number of 8.8, which doesn't count, since the crystal absorbs at or near those wavelengths.", "Sunlight (AM1.5G) offers 5.7 mA/cm² above the band gap of 2.55 eV, of which a film 500 nm thick on a mirror, with no reflection at its front, absorbs 3.6. With only the radiative loss of a perfect absorber with that gap, a film's efficiency would be 7.4%.", "Spin–orbit coupling, which is left out, narrows the least direct gap by 0.16 eV, and may move the onsets by as much.", "The remaining notes are on the crystal's structure and ground state.", "The crystal's relaxation moved far from the starting structure."]}, "run_times": {"this_property": ["HSE06 single point with band energies (9 atoms, 60 k-points, bands at 4 k-points): 86 s on 16 vCPUs (AMD EPYC).", "r²SCAN+rVV10 single point with independent-particle optics (9 atoms, 72 k-points, 36-point k-mesh for the optics, 101 bands, k·p interpolation between the k-points): 66 s on 4 vCPUs (Intel Xeon).", "r²SCAN+rVV10 single point with independent-particle optics (9 atoms, 72 k-points, 1 k-point for the optics, 27 empty bands): 74 s on 4 vCPUs (Intel Xeon).", "Together these used 32 vCPU-minutes."]}}